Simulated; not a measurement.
{"formula": "LiTa3O8", "space_group": "C2/c", "property": "point defect", "of": {"defect": "Ce on Li's site"}, "method": {"name": "HSE06 supercell at one k-point, with the atoms relaxed from where r²SCAN left them after a search in PBEsol, and corrected for its size, with r²SCAN's changes of energy in a larger supercell of 192 atoms", "program": "VASP 6.6.1, with our DFT code for the band gap and the permittivities, and pydefect 0.10.1 for the correction", "known_error": "Levels of a 4f shell weren't checked against measurement, but in r²SCAN Eu's lay 1.1 and 2.9 eV nearer the valence band, in two crystals, than an empirical model of spectra puts them; those tests had no larger supercell and no relaxation in the hybrid."}, "notes": ["Charges from +3 to +1 were calculated, in a supercell of 96 atoms whose images lie 10.1 Å apart. There, at one mean-value k-point, away from Γ, VASP relaxed 15 defect structures with PBEsol, and then, with r²SCAN, the best at each charge that the defect held. A relaxation stops, often at its first step in the second functional, once it is predicted to gain under 4 meV more in the first or 8 meV in the second, and that gain is counted. One that runs out of steps may have up to 50 meV left. The size correction (after Kumagai and Oba) uses a static permittivity of 24 to 30 by axis.", "Where Ce has a partly filled d or f shell, its levels are less sure, since its starting structures and spins come from semilocal functionals, and a hybrid too can misplace such a shell. Spin–orbit coupling is left out, though it is strong in the f shell of Ce.", "Each charge's spin was chosen at a k-point that splits degenerate levels, and in PBEsol unless another came close there, so a higher one may be the true one. Only the nearest neighbours are listed, so longer bonds may be left out.", "In such a compound of Ta, HSE06's gap may be too wide as well as too narrow, and the levels' depths err with it.", "The remaining notes are on the crystal's structure and ground state.", "In a wide-gap oxide of Ti, V, Nb, Ta, Mo or W, the gap in r²SCAN is typically 0 to 15% below the measured edge of absorption, by our tests."], "caution": "Some of these results are doubtful; see the notes after them.", "values": {"host_band_gap_eV": 4.98, "stable_charges": [3, 2, 1, 0], "further_charges_may_be_stable": true, "transition_levels": [{"charges": "+3/+2", "above_valence_band_eV": 2.36, "below_conduction_band_eV": 2.62}, {"charges": "+2/+1", "above_valence_band_eV": null, "below_conduction_band_eV": null}, {"charges": "+1/0", "above_valence_band_eV": null, "below_conduction_band_eV": null}]}, "structure": {"cell": {"a": 9.429, "b": 11.565, "c": 5.045, "beta": 90.95}, "sites": [["Li", "4e", 0, 0.1571, 0.25], ["Ta", "4e", 0, 0.6692, 0.25], ["Ta", "8f", 0.2406, 0.0868, 0.7463], ["O", "8f", 0.1167, 0.197, 0.6048], ["O", "8f", 0.1166, 0.3219, 0.0754], ["O", "8f", 0.1325, 0.4365, 0.5817], ["O", "8f", 0.1461, 0.0491, 0.0639]], "relaxed_in": "r²SCAN", "starting_structure": "a calculated one from the Materials Project"}, "ground_state": {"method": "r²SCAN", "program": "our DFT code", "energy_above_hull_meV_per_atom": 0, "magnetic_order": "none"}, "notes_on_the_results": {"notes": ["VASP then relaxed the perfect cell and three of the defect's structures in HSE06, on the same lattice. The perfect cell's atoms moved by up to 0.02 Å, which gained 0.12 eV, and the defect's structures were given the same moves beforehand. The valence-band top is the perfect cell's highest level, moved by r²SCAN's step from its k-point to the true top. The gap of 4.98 eV is HSE06's by our DFT code on r²SCAN's structure, plus the 0.04 eV by which relaxing widened it at the cell's k-point. These values leave out spin–orbit coupling, which narrows the ground state's gap by 0.03 eV.", "A carrier is widely spread in the hybrid. In so small a cell its exchange with itself and the size correction then make its level too deep, so that isn't settled.", "With r²SCAN, VASP also relaxed the states that are stable or nearly so in a larger supercell, of 192 atoms whose images lie 13.7 Å apart, and corrected them likewise. That changed their energies by +0.21 eV at +3, −0.05 eV at +2 and +0.16 eV at +1. HSE06 wasn't run in that cell, and its energies at those charges are given the same changes. A still larger cell might move a level by up to as much again, either way.", "As the Fermi level rises through the gap, the defect's charge goes from +3 to +2, then +1, then 0. (+3/+2) lies 2.36 eV above the valence-band top and 2.62 eV below the conduction-band bottom. (+2/+1) isn't settled, and came out 4.94 eV above the valence-band top and 0.04 eV below the conduction-band bottom. (+1/0) isn't settled: at a charge of 0, a further electron may well be held like the one before it, but this method can't show by how much. It isn't known whether the defect can turn negative.", "Counting from the valence-band top, the study from r²SCAN's energies, in HSE06's gap of 4.94 eV on r²SCAN's structure, has (+3/+2) at 2.90 eV; (+2/0) not settled.", "At a charge of +3, it has 6 O at 2.13 to 2.37 Å, where Li had 6 O at 2.11 to 2.40 Å. At a charge of +2, with one unpaired electron and 98% of the atoms' spin on one Ce, it has 6 O at 2.22 to 2.48 Å, where Li had 6 O at 2.11 to 2.40 Å. At a charge of +1, with two unpaired electrons and 73% of the atoms' spin on one Ce and one Ta, it has 6 O at 2.23 to 2.47 Å, where Li had 6 O at 2.11 to 2.40 Å.", "The defect's own relaxation in HSE06 gained 0.09 eV at +3, 0.05 eV at +2 and 0.06 eV at +1. At a charge of +1 a carrier has a wide orbital, which in so small a cell gains up to 0.12 eV too much by exchange with itself, so it may be bound that much less.", "No figures are given for its capture of an electron at a charge of +3, since the larger supercell changed the energies of the two charges very unequally, but the atoms' relaxation between them was calculated only in the smaller one.", "At least one of VASP's SCFs in the hybrid diverged. Our script discards such an SCF and tries again, with gentler mixing or else by direct minimisation (ALGO = All), which the inputs here may not show. A retry can fail too, or end in an electronic state that isn't the lowest."]}, "run_times": {"this_property": ["Our DFT code, r²SCAN single point (24 atoms, 36 k-points): 7 s on 4 vCPUs (AMD EPYC 9R45).", "Our DFT code, HSE06 single point with band energies (24 atoms, 24 k-points, bands at 6 k-points): 64 s on 16 vCPUs (AMD EPYC).", "Our DFT code, r²SCAN single point with band energies (24 atoms, 90 k-points, bands at 4 k-points): 7 s on 16 vCPUs (AMD EPYC).", "Our DFT code, r²SCAN DFPT Γ-point phonons, permittivity and Born charges with their ground state (24 atoms, 36 k-points, further k-points of its own for the field's response): 52 s on 16 vCPUs (AMD EPYC).", "pydefect, finite-size charge corrections, 26 runs: 2 to 4 s each on 4 vCPUs, summing to 58 s.", "Its runs, timed or not, include those on the perfect crystal, and the semilocal search for the defect's structures."]}}